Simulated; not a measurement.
{"formula": "CaNi2Pt", "space_group": "R-3m", "property": "Bader charges", "method": {"name": "r²SCAN, with Bader's analysis of the density", "program": "our DFT code", "known_error": "In our tests on over 100 crystals, our DFT code's and VASP's mean charges of an element differed by 0.01 e in the median, and by about 0.3 e at most, in perchlorates, where our DFT code's match a calculation with all the electrons."}, "notes": ["Sites are numbered by element in the order of the structure's list, and are given only where an element's atoms differ by 0.05 e or more.", "A Bader charge is not an oxidation state: in a salt it's usually smaller, and in an alloy it also counts how the atoms share the space.", "Our own script averages the atoms' charges, and gives any maximum of the density on a bond between two like atoms of a non-metal or metalloid to those atoms.", "Electrons between the atoms, as in an electride, count as an atom's unless the density has a maximum there.", "The values leave out spin–orbit coupling.", "The remaining notes are on the crystal's structure and ground state.", "r²SCAN can give a metal moments that are too large, or that the real one lacks, and can choose the wrong order."], "caution": "The crystal's structure or ground state is in some doubt; see the notes after the results.", "values": {"mean_charges_e": {"Ca": 1.34, "Ni": -0.2, "Pt": -0.95}, "charges_of_unlike_sites_e": {"Ca1": 1.4, "Ca2": 1.32, "Pt1": -1.28, "Pt2": -0.78}, "mean_basin_volumes_Å3": {"Ca": 12.5, "Ni": 14.6, "Pt": 20.8}}, "structure": {"cell": {"a": 5.059, "c": 25.387}, "sites": [["Ca", "3a", 0, 0, 0], ["Ca", "6c", 0, 0, 0.1397], ["Ni", "18h", 0.1666, 0.8334, 0.2511], ["Pt", "3b", 0, 0, 0.5], ["Pt", "6c", 0, 0, 0.3319]], "relaxed_in": "r²SCAN", "starting_structure": "a calculated one from the Open Quantum Materials Database"}, "ground_state": {"method": "r²SCAN", "program": "our DFT code", "energy_above_hull_meV_per_atom": 97, "magnetic_order": "ferromagnetic", "kind_of_order_is_decided_in_this_method": false}, "notes_on_the_results": {"notes": ["The remaining notes are on the crystal's structure and ground state.", "The magnetic order is undecided, since the lowest states are too close to rank with confidence."]}, "run_times": {"this_property": ["Our DFT code, r²SCAN single point with Bader charges (12 atoms, 512 k-points, spin-polarised): 36 s on 16 vCPUs (Intel Xeon)."]}}